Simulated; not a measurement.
{"property": "how strain changes a hop's barrier", "host": "zinc-blende ZnS", "formula": "ZnS", "defect": "an interstitial B", "symbol": "B_i", "method": "Plane-wave PAW DFT, in a supercell of 256 sites with one k-point away from Γ, Gaussian smearing of 0.01 eV and no symmetry, at 0 K and without vibrations, dispersion or spin–orbit coupling. The starts are the lowest form and the highest saddle of the lowest path for long-range travel that a search with elastic bands had found in r²SCAN, without strain and with an older build. r²SCAN relaxed the atoms to 0.005 eV/Å without strain, and to 0.01 at each strain of the series. The saddle, to twice those forces, came from a minimum-mode search that tested its curvature and order once but not its ends, and was mostly followed by relaxations across that mode and our own Newton steps along it. HSE06, PBEsol and DD-r²SCAN each moved the atoms again, without strain. Each method has its own lattice and elastic constants, and its cutoff's middle is 450 eV in r²SCAN, 390 eV in HSE06, 390 eV in PBEsol and 450 eV in DD-r²SCAN. DD-r²SCAN is a dielectric-dependent global hybrid on r²SCAN, whose 18.4% of exact exchange is the inverse of r²SCAN's optical permittivity. Each relaxed cell was searched for lower electronic states. A strained one starts from the unstrained structure and magnetic order, so another form may come lower under strain. Dipoles come from the stress less the perfect supercell's, averaged over the defect's own symmetry. Charged formation energies have Kumagai and Oba's correction, with r²SCAN's static permittivity and its slope in the strain. Their dipoles take the band edge's own slope, in place of the program's estimated offset. A barrier is a plain difference of energies.", "known_error": "This kind missed its check against measurements. The main methods missed five measured migration volumes, all small, by 93% of their mean size on average. Only one was in a host with a gap, germanium, where r²SCAN has the right sign but over twice the size. No saddle's anisotropy was checked. A migration volume can depend on the supercell's size, mostly in oxides and Ge. In r²SCAN a larger supercell changed 13 of 77 migration volumes by over 10% and 0.5 Å³, with a median of 19% among those. Ten of them were among the 32 in oxides, and two among the five in Ge.", "definitions": "Strain and stress are positive in tension. The conventional cell's a lies along x and its b in the plane of x and y, and tensors are listed as xx, yy, zz, yz, xz and xy. The elastic dipole is minus the formation energy's slope in the strain, with the atoms' chemical potentials fixed. The relaxation volume is that energy's slope in the pressure, where 1 Å³ is 6.24 meV/GPa. It's the crystal's change of volume at a fixed number of sites. An atom's listed neighbours are only its nearest, and may leave out bonds that are over about a tenth longer. A charged defect's values depend on where its electrons go, and have the Fermi level tied to the valence band's top unless they name the conduction band. Where a strain splits either edge, dipoles and slopes take its mean. The barrier is the saddle's energy over the lowest form's, which needn't lie beside it, and leaves out the defect's formation. The migration dipole is the saddle's less the mean over the lowest form's orientations, and a positive migration volume means that pressure raises the barrier. Under biaxial strain the crystal is a film on the named plane with a free face, and under uniaxial stress a bar along the named direction with free sides, both by linear elasticity. Slopes are for the printed orientation under each equivalent plane or direction. The series takes at each sign the one that lowers the energy most, as if the defect could turn, and does so for the form and the saddle separately, so it gives the easiest copy of this hop, which needn't be enough for long-range travel. The barrier's slopes hold only while a strain splits the lowest form's orientations by less than kT.", "notes": ["Another form lay within 0.15 eV of the lowest, and could fall below it under strain.", "This charge needn't be the stable one at a given Fermi level.", "PBEsol has no value for the saddle, since an atom moved 0.43 Å from r²SCAN's structure.", "At a biaxial strain of -2% in r²SCAN, the saddle may have changed its form, as an atom moved 0.52 Å and its energy is 18 meV higher than the stresses account for.", "The series has no value for the saddle at a volume change of -1.5%, since its run didn't finish."], "host_crystal": {"space_group": "F-43m", "a_b_c_Å": {"r²SCAN": [5.39, 5.39, 5.39], "HSE06": [5.425, 5.425, 5.425], "PBEsol": [5.357, 5.357, 5.357], "DD-r²SCAN": [5.393, 5.393, 5.393]}, "volume_per_atom_Å3": {"r²SCAN": 19.58, "HSE06": 19.96, "PBEsol": 19.21, "DD-r²SCAN": 19.61}, "bulk_modulus_GPa": {"r²SCAN": 79, "HSE06": 75, "PBEsol": 79, "DD-r²SCAN": 80}, "elastic_constants_in_r²SCAN_GPa": {"C11": 107, "C12": 64, "C44": 50}, "band_gap_eV": {"r²SCAN": 2.71, "HSE06": 3.28, "PBEsol": 2.09, "DD-r²SCAN": 3.93}, "gap_under_pressure_meV_per_GPa": {"r²SCAN": 58.5, "HSE06": 63.2, "PBEsol": 54.6, "DD-r²SCAN": 61.6}}, "lowest_form": {"charge": 3, "net_spin_μB": 0, "structure_in_r²SCAN": {"point_group_within_0.04_Å": "3m", "in_words": "One B lies between the sites, with 3 S at 1.83 Å. The host's other largest moves are Zn by 0.53 Å, Zn by 0.53 Å, Zn by 0.52 Å and S by 0.38 Å.", "nearest_atoms_Å": ["B 0.00 0.00 0.00", "S -0.80 -0.80 -1.45", "S 1.45 -0.80 0.80", "S -0.80 1.45 0.80", "Zn -2.66 3.34 2.66", "Zn -2.66 -2.66 -3.34", "Zn 3.34 -2.66 2.66"]}, "Bader_charges_and_volumes_in_r²SCAN": "B +1.74 e and 3.9 Å³; the perfect host's S -0.97 e and 26.1 Å³; the perfect host's Zn +0.97 e and 13.1 Å³", "elastic_dipole_eV": {"r²SCAN": [19.6, 19.6, 19.6, -0.9, -0.9, 0.9], "HSE06": [19.4, 19.4, 19.4, -0.7, -0.7, 0.7], "PBEsol": [19.1, 19.1, 19.1, -0.8, -0.8, 0.8], "DD-r²SCAN": [19.8, 19.8, 19.8, -0.9, -0.9, 0.9]}, "relaxation_volume_Å3": {"r²SCAN": 39.9, "HSE06": 41.5, "PBEsol": 38.8, "DD-r²SCAN": 39.4}, "relaxation_volume_with_the_Fermi_level_at_the_conduction_band_Å3": {"r²SCAN": 68.0, "HSE06": 71.9, "PBEsol": 65.0, "DD-r²SCAN": 69.0}}, "saddle": {"charge": 3, "net_spin_μB": 0, "structure_in_r²SCAN": {"point_group_within_0.04_Å": "m", "in_words": "One B has 2 S at 1.72 Å, and lies 0.94 Å from a site of Zn, which in the perfect crystal has 4 neighbours at a mean 2.33 Å. One Zn lies between the sites, with 2 S at 2.25 to 2.26 Å and 2 S at 2.43 Å. The host's other largest moves are Zn by 0.33 Å and Zn by 0.33 Å.", "nearest_atoms_Å": ["Zn 0.04 -1.67 -0.04", "B -0.04 1.67 0.04", "S -1.17 2.05 -1.20", "S 1.20 2.05 1.17", "S 1.45 -0.65 -1.45", "S -1.36 -0.56 1.36", "S -1.29 -3.24 -1.34", "S 1.34 -3.24 1.29", "Zn -2.84 0.51 -2.89", "Zn 2.89 0.51 2.84"]}, "Bader_charges_and_volumes_in_r²SCAN": "B +1.73 e and 5.4 Å³; Zn +0.96 e and 11.9 Å³", "elastic_dipole_eV": {"r²SCAN": [15.9, 15.6, 15.9, 0.6, -3.4, -0.6], "HSE06": [15.7, 14.9, 15.7, 1.1, -3.2, -1.1], "DD-r²SCAN": [15.9, 15.4, 15.9, 0.9, -3.4, -0.9]}, "relaxation_volume_Å3": {"r²SCAN": 32.3, "HSE06": 33.0, "DD-r²SCAN": 31.4}, "relaxation_volume_with_the_Fermi_level_at_the_conduction_band_Å3": {"r²SCAN": 60.4, "HSE06": 63.3, "DD-r²SCAN": 61.0}}, "hop": {"largest_moves_between_its_ends": "Zn by (0.0, -2.1, 0.0) Å and B by (0.0, -1.9, 0.0) Å", "barrier_eV": {"r²SCAN": 1.17, "HSE06": 1.38, "DD-r²SCAN": 1.26}, "migration_dipole_eV": {"r²SCAN": [-3.7, -4.0, -3.7, 0.6, -3.4, -0.6], "HSE06": [-3.8, -4.5, -3.8, 1.1, -3.2, -1.1], "DD-r²SCAN": [-3.8, -4.4, -3.8, 0.9, -3.4, -0.9]}, "migration_volume_Å3": {"r²SCAN": -7.6, "HSE06": -8.6, "DD-r²SCAN": -8.0}, "slopes_of_the_barrier": {"meV_per_%_of_biaxial_strain": {"(0 0 1), (1 0 0)": {"r²SCAN": 32, "HSE06": 38, "DD-r²SCAN": 36}, "(0 1 0)": {"r²SCAN": 26, "HSE06": 22, "DD-r²SCAN": 24}}, "meV_per_%_of_strain_under_uniaxial_stress": {"[1 1 0], [0 1 -1]": {"r²SCAN": 22, "HSE06": 30, "DD-r²SCAN": 28}, "[1 -1 0], [0 1 1]": {"r²SCAN": 11, "HSE06": 9, "DD-r²SCAN": 9}, "[1 0 -1]": {"r²SCAN": -20, "HSE06": -20, "DD-r²SCAN": -21}, "[1 0 1]": {"r²SCAN": 46, "HSE06": 43, "DD-r²SCAN": 46}}}, "classical_rates_with_an_assumed_prefactor_of_1e13_per_s": {"at_400_°C": {"log10_of_hops_per_s": {"r²SCAN": 4.2, "HSE06": 2.7, "DD-r²SCAN": 3.6}, "factor_at_1_GPa_of_pressure": {"r²SCAN": 2.3, "HSE06": 2.5, "DD-r²SCAN": 2.4}, "range_of_the_methods_in_decades": 1.6}}}, "agreement_of_the_methods": "Each of the defect's volumes and slopes has 3 to 4 methods. Of the 11 that aren't close to zero, they agree on every sign, and their range is a median 10% of the largest size.", "series_in_r²SCAN": {"hydrostatic_pressure": {"volume_change_%": [-1.5, 0.0, 1.5], "pressure_GPa": [1.22, 0.0, -1.14], "lowest_form": {"mean_distance_from_B_to_its_3_nearest_S_Å": [1.834, 1.833, 1.833]}, "saddle": {"mean_distance_from_B_to_its_2_nearest_S_Å": [null, 1.72, 1.726]}, "barrier_eV": [null, 1.172, 1.229]}, "biaxial_strain_on_(0 0 1)_unless_another_is_named": {"strain_%": [-2.0, -1.0, 0.0, 1.0, 2.0], "stress_GPa": [-2.03, -0.98, 0.0, 0.92, 1.78], "volume_change_per_unit_strain": 0.8, "lowest_form": {"mean_distance_from_B_to_its_3_nearest_S_Å": [1.833, 1.833, 1.833, 1.833, 1.833]}, "saddle": {"plane": ["(0 0 1)", "(0 0 1)", null, "(0 1 0)", "(0 1 0)"], "mean_distance_from_B_to_its_2_nearest_S_Å": [1.69, 1.714, 1.72, 1.72, 1.723]}, "barrier_eV": [1.151, 1.143, 1.172, 1.198, 1.223]}, "uniaxial_stress_along_[1 1 0]_unless_another_is_named": {"strain_%": [-1.0, 0.0, 1.0], "stress_GPa": [-0.99, 0.0, 0.96], "volume_change_per_unit_strain": 0.41, "lowest_form": {"direction": ["[1 -1 0]", null, "[1 1 0]"], "mean_distance_from_B_to_its_3_nearest_S_Å": [1.833, 1.833, 1.833]}, "saddle": {"direction": ["[1 0 1]", null, "[1 0 -1]"], "mean_distance_from_B_to_its_2_nearest_S_Å": [1.72, 1.72, 1.72]}, "barrier_eV": [1.134, 1.172, 1.162]}}, "run_times": ["r²SCAN relaxation and search for lower states of the perfect supercell, in the DFT code (256 atoms): 191 s on 32 vCPUs (AMD EPYC).", "r²SCAN relaxation and search for lower states, in the DFT code (257 atoms): 294 s on 32 vCPUs (AMD EPYC 9755).", "r²SCAN relaxations and searches for lower states under strain of the perfect supercell, in the DFT code, 7 runs (256 atoms): 303 to 923 s each on 32 vCPUs (AMD EPYC, AMD EPYC 9755, Intel Xeon).", "r²SCAN relaxations and searches for lower states under strain, in the DFT code (257 atoms): 2,061 s on 32 vCPUs (AMD EPYC 9755).", "r²SCAN saddle search and search for lower states, in the DFT code (257 atoms): 1,239 s on 32 vCPUs (AMD EPYC 9755).", "r²SCAN saddle searches and searches for lower states under strain, in the DFT code (257 atoms): 5,263 s on 32 vCPUs (AMD EPYC 9755).", "HSE06 relaxation and search for lower states of the perfect supercell, in the DFT code (256 atoms): 50 s on one H200.", "HSE06 relaxation and search for lower states, in the DFT code (257 atoms): 56 s on one H100.", "HSE06 saddle search and search for lower states, in the DFT code (257 atoms): 176 s on one H100.", "PBEsol relaxation and search for lower states of the perfect supercell, in the DFT code (256 atoms): 278 s on 16 vCPUs (Intel Xeon).", "PBEsol relaxation and search for lower states, in the DFT code (257 atoms): 328 s on 16 vCPUs (AMD EPYC 9755).", "PBEsol saddle search and search for lower states, in the DFT code (257 atoms): 1,429 s on 16 vCPUs (AMD EPYC 9755).", "DD-r²SCAN relaxation and search for lower states of the perfect supercell, in the DFT code (256 atoms): 86 s on one H200.", "DD-r²SCAN relaxation and search for lower states, in the DFT code (257 atoms): 89 s on one H100.", "DD-r²SCAN saddle search and search for lower states, in the DFT code (257 atoms): 130 s on one H100."]}